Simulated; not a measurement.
{"formula": "La3AgSiSe7", "space_group": "P6_3", "property": "phonon spectrum", "method": {"name": "harmonic phonons by finite displacements in r²SCAN", "program": "The DFT code for the forces and phonopy 4.13 for the interpolation, with our own scripts for the force constants and sums", "known_error": "In our tests of r²SCAN on insulators without moments, the highest optical frequency at Γ, without any longitudinal shift, was typically 1.3% from the measured one (91 crystals) and the entropy at 298 K 1.2% (62), with nine in ten within about 6 and 4%, but one soft polar mode was 30% too low."}, "notes": ["The force constants are from frozen waves at 4 distinct wavevectors, on a superlattice that is at least 12 Å across.", "The LO–TO splitting is from Born charges and ε∞ found by perturbation theory with r²SCAN.", "The optical frequencies at Γ are without the shift of the longitudinal modes.", "The sums over the modes are given whether or not the crystal survives to each temperature, and leave out anharmonicity and thermal expansion.", "An instability between the calculated wavevectors could be missed, as could a weak one to a uniform strain.", "The Debye temperature is that of a Debye spectrum with the same mean frequency, and can lie far from the usual one, which rests on the sound waves.", "The dispersion's lines are in the reciprocal axes of the conventional cell, and run from Γ up to the wave that doubles the primitive cell. A point with * is interpolated, which is least sure for the lowest branches, and can make a real mode imaginary. At ζ = 0 the longitudinal modes have their shift for that direction.", "The remaining notes are on the crystal's structure and ground state.", "r²SCAN puts Cu's and Ag's filled d levels too high, so such a compound's gap is typically 0.6 to 1.1 eV too narrow, and can close."], "caution": "The crystal's structure or ground state is in some doubt; see the notes after the results.", "values": {"has_imaginary_modes": false, "highest_frequency_cm-1": 450, "optical_frequencies_at_gamma_cm-1": [34, 45, 63, 63, 64, 64, 70, 70, 71, 76, 76, 78, 78, 79, 84, 86, 86, 87, 91, 91, 97, 97, 102, 102, 104, 109, 109, 113, 113, 117, 121, 124, 125, 125, 127, 127, 128, 132, 132, 134, 138, 138, 141, 141, 143, 146, 146, 146, 147, 167, 167, 172, 172, 175, 175, 180, 181, 198, 198, 200, 200, 220, 221, 392, 392, 403, 403, 435, 441], "highest_longitudinal_frequency_at_gamma_cm-1": 447, "frequencies_at_zone_boundary_cm-1": {"M": [29, 34, 38, 39, 45, 59, 60, 63, 64, 65, 66, 67, 72, 73, 79, 80, 82, 83, 84, 85, 87, 89, 94, 94, 97, 102, 104, 106, 109, 110, 112, 114, 116, 119, 120, 123, 126, 127, 130, 131, 132, 133, 135, 136, 137, 140, 141, 143, 147, 147, 151, 160, 167, 169, 175, 176, 178, 178, 180, 190, 197, 199, 200, 201, 221, 221, 392, 399, 404, 404, 437, 439], "A": [50, 50, 54, 54, 64, 64, 64, 64, 67, 67, 69, 69, 75, 75, 79, 79, 82, 82, 83, 83, 88, 88, 101, 101, 102, 102, 105, 105, 112, 112, 114, 114, 116, 116, 121, 121, 126, 126, 131, 131, 141, 141, 143, 143, 145, 145, 146, 146, 149, 149, 153, 153, 170, 170, 172, 172, 174, 174, 176, 176, 197, 197, 198, 198, 223, 223, 400, 400, 401, 401, 450, 450], "L": [55, 55, 56, 56, 62, 62, 64, 64, 65, 65, 69, 69, 72, 72, 81, 81, 82, 82, 84, 84, 88, 88, 98, 98, 101, 101, 107, 107, 111, 111, 115, 115, 119, 119, 124, 124, 127, 127, 132, 132, 136, 136, 139, 139, 141, 141, 147, 147, 153, 153, 156, 156, 164, 164, 171, 171, 175, 175, 181, 181, 197, 197, 198, 198, 223, 223, 401, 401, 401, 401, 449, 449]}, "dispersion_cm-1": {"(ζ, 0, 0)": {"ζ = 0": [0, 0, 0, 34, 45, 63, 63, 64, 64, 70, 70, 71, 76, 76, 78, 78, 79, 84, 86, 87, 87, 91, 91, 97, 101, 102, 102, 104, 109, 109, 113, 115, 117, 121, 124, 125, 126, 127, 127, 128, 132, 134, 137, 138, 138, 141, 141, 143, 146, 146, 147, 166, 167, 167, 172, 172, 175, 180, 181, 191, 198, 198, 200, 201, 220, 221, 392, 401, 403, 403, 435, 441], "ζ = 1/4*": [19, 20, 33, 36, 44, 57, 61, 62, 63, 67, 68, 70, 76, 77, 79, 80, 81, 83, 84, 86, 89, 89, 91, 97, 99, 100, 103, 105, 108, 109, 112, 114, 120, 121, 122, 123, 125, 127, 129, 131, 131, 134, 136, 137, 138, 140, 142, 143, 146, 147, 148, 163, 167, 169, 172, 175, 177, 180, 180, 190, 198, 199, 200, 201, 220, 221, 392, 400, 403, 404, 436, 440], "ζ = 1/2": [29, 34, 38, 39, 45, 59, 60, 63, 64, 65, 66, 67, 72, 73, 79, 80, 82, 83, 84, 85, 87, 89, 94, 94, 97, 102, 104, 106, 109, 110, 112, 114, 116, 119, 120, 123, 126, 127, 130, 131, 132, 133, 135, 136, 137, 140, 141, 143, 147, 147, 151, 160, 167, 169, 175, 176, 178, 178, 180, 190, 197, 199, 200, 201, 221, 221, 392, 399, 404, 404, 437, 439]}, "(ζ, ζ, 0)": {"ζ = 0": [0, 0, 0, 34, 45, 63, 63, 64, 64, 70, 70, 71, 76, 76, 78, 78, 79, 84, 86, 87, 87, 91, 91, 97, 101, 102, 102, 104, 109, 109, 113, 115, 117, 121, 124, 125, 126, 127, 127, 128, 132, 134, 137, 138, 138, 141, 141, 143, 146, 146, 147, 166, 167, 167, 172, 172, 175, 180, 181, 191, 198, 198, 200, 201, 220, 221, 392, 401, 403, 403, 435, 441], "ζ = 1/3*": [30, 40, 45, 45, 46, 46, 49, 66, 66, 70, 70, 72, 74, 74, 74, 76, 76, 82, 84, 87, 87, 88, 94, 94, 100, 105, 105, 105, 108, 108, 110, 114, 114, 118, 122, 124, 124, 127, 130, 130, 132, 135, 135, 136, 138, 138, 138, 146, 146, 146, 159, 159, 160, 173, 175, 175, 178, 178, 179, 191, 198, 198, 200, 200, 221, 221, 393, 400, 400, 406, 438, 438], "ζ = 1/2": [29, 34, 38, 39, 45, 59, 60, 63, 64, 65, 66, 67, 72, 73, 79, 80, 82, 83, 84, 85, 87, 89, 94, 94, 97, 102, 104, 106, 109, 110, 112, 114, 116, 119, 120, 123, 126, 127, 130, 131, 132, 133, 135, 136, 137, 140, 141, 143, 147, 147, 151, 160, 167, 169, 175, 176, 178, 178, 180, 190, 197, 199, 200, 201, 221, 221, 392, 399, 404, 404, 437, 439]}, "(0, 0, ζ)": {"ζ = 0": [0, 0, 0, 35, 45, 63, 63, 64, 64, 70, 70, 71, 76, 76, 78, 78, 79, 84, 86, 86, 87, 91, 91, 97, 97, 102, 102, 104, 109, 109, 113, 113, 117, 124, 125, 125, 127, 127, 128, 132, 132, 133, 138, 138, 141, 141, 143, 143, 146, 146, 147, 162, 167, 171, 172, 172, 175, 175, 180, 192, 198, 198, 200, 200, 220, 221, 392, 392, 403, 403, 441, 447], "ζ = 1/4*": [28, 30, 44, 53, 57, 61, 61, 66, 67, 68, 69, 74, 75, 76, 77, 77, 78, 80, 87, 87, 87, 88, 96, 98, 99, 105, 105, 106, 106, 111, 111, 114, 116, 120, 122, 123, 124, 127, 130, 130, 137, 138, 140, 141, 141, 144, 146, 147, 147, 147, 151, 155, 167, 171, 171, 174, 174, 175, 177, 187, 198, 198, 198, 199, 221, 223, 395, 396, 402, 403, 445, 449], "ζ = 1/2": [50, 50, 54, 54, 64, 64, 64, 64, 67, 67, 69, 69, 75, 75, 79, 79, 82, 82, 83, 83, 88, 88, 101, 101, 102, 102, 105, 105, 112, 112, 114, 114, 116, 116, 121, 121, 126, 126, 131, 131, 141, 141, 143, 143, 145, 145, 146, 146, 149, 149, 153, 153, 170, 170, 172, 172, 174, 174, 176, 176, 197, 197, 198, 198, 223, 223, 400, 400, 401, 401, 450, 450]}}, "density_of_states": {"bin_width_cm-1": 25, "percent_of_modes": [0, 4, 14, 17, 16, 18, 10, 11, 3, 0, 0, 0, 0, 0, 0, 2, 3, 3, 0]}, "mean_frequency_cm-1": 144, "mean_frequency_by_element_cm-1": {"Ag": 100, "La": 100, "Si": 364, "Se": 138}, "debye_temperature_of_the_mean_frequency_K": 277, "widest_gap_cm-1": 168, "branch_groups": [{"branches": 64, "range_cm-1": [0, 201], "kinetic_energy_percent": {"Se": 61, "La": 28}}, {"branches": 2, "range_cm-1": [220, 224], "kinetic_energy_percent": {"Se": 99}}, {"branches": 4, "range_cm-1": [392, 406], "kinetic_energy_percent": {"Si": 83, "Se": 17}}, {"branches": 2, "range_cm-1": [435, 450], "kinetic_energy_percent": {"Si": 84, "Se": 15}}], "zero_point_energy_meV_per_atom": 26.9, "vibrational_free_energy_meV_per_atom": {"50 K": 26, "100 K": 21, "200 K": -3, "298 K": -38, "600 K": -189, "1000 K": -448}, "vibrational_entropy_J_per_K_mol_atoms": {"50 K": 5.5, "100 K": 15.3, "200 K": 29.5, "298 K": 38.7, "600 K": 55.6, "1000 K": 68.3}, "isochoric_heat_capacity_J_per_K_mol_atoms": {"50 K": 10.1, "100 K": 17.9, "200 K": 22.4, "298 K": 23.7, "600 K": 24.6, "1000 K": 24.8}, "isochoric_specific_heat_at_298_K_J_per_g_K": 0.257, "mean_on_site_force_constant_N_per_m": {"Ag": 86, "La": 94, "Si": 242, "Se": 107}, "rms_displacement_along_one_axis_at_298_K_Å": {"Ag": 0.125, "La": 0.094, "Si": 0.09, "Se": 0.097}, "rms_displacement_along_one_axis_at_0_K_Å": {"Ag": 0.046, "La": 0.038, "Si": 0.048, "Se": 0.043}, "rms_displacement_by_axis_at_298_K_Å": {"Ag": {"c": 0.158, "perpendicular to c": 0.105}, "La": {"c": 0.093, "perpendicular to c": 0.094}, "Si": {"c": 0.082, "perpendicular to c": 0.094}, "Se": {"c": 0.096, "perpendicular to c": 0.097}}}, "structure": {"cell": {"a": 10.9, "c": 6.103}, "sites": [["Ag", "2a", 0, 0, 0], ["La", "6c", 0.1247, 0.3578, 0.4606], ["Si", "2b", "1/3", "2/3", 0.8696], ["Se", "2b", "1/3", "2/3", 0.2381], ["Se", "6c", 0.0916, 0.266, 0.9745], ["Se", "6c", 0.1125, 0.5884, 0.7249]], "relaxed_in": "r²SCAN", "starting_structure": "a measured one from the Crystallography Open Database"}, "ground_state": {"method": "r²SCAN", "program": "dft", "energy_above_hull_meV_per_atom": 0, "magnetic_order": "none"}, "notes_on_the_results": {"notes": ["The zone's boundary is listed only where a wave doubles the cell. The softest mode there has 76% of its kinetic energy on Ag and 16% on Se, and moves the atoms mostly along c. Ag moves furthest.", "The remaining notes are on the crystal's structure and ground state.", "Its volume ends 8% larger than in the measured structure from which it began, which is beyond the usual error."]}, "run_times": {"this_property": ["r²SCAN single point (24 atoms, 72 k-points): 88 s on 4 vCPUs (AMD EPYC).", "r²SCAN single point, 108 runs: from 27 s (24 atoms, 72 k-points) to 3.2 min (48 atoms, 36 k-points) on 16 vCPUs, summing to 2.9 h.", "r²SCAN DFPT permittivity and Born charges with their ground state (24 atoms, 45 k-points, further k-points of its own for the field's response): 64 s on 16 vCPUs (AMD EPYC).", "phonopy, phonon spectrum and thermal properties from given force constants (24 atoms): 5 s on 4 vCPUs (AMD EPYC).", "phonopy, phonon density of states from given force constants (24 atoms): 2 s on 4 vCPUs (AMD EPYC).", "phonopy, phonon dispersion from given force constants (24 atoms): 2 s on 4 vCPUs (AMD EPYC).", "Together these used 47 vCPU-hours."]}}